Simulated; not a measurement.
{"formula": "Cs", "space_group": "Fm-3m", "property": "relaxed structure and ground state", "method": {"name": "PBEsol", "program": "dft", "in_general": "The crystal is relaxed with density functional theory in a plane-wave PAW code, using PBEsol, a GGA functional, with spin. DFT starts from a learned potential's guess (PET-MAD or PET-OMat) where that lies near the starting structure, and from the starting structure too where the guess goes far. A few collinear magnetic orders are tried wherever a moment survives, and the relaxation keeps the starting symmetry unless such an order lowers it. All this is at 0 K, for perfectly ordered crystals, without zero-point energy, spin–orbit coupling, a Hubbard U or long-range dispersion forces."}, "values": {"volume_Å3_per_atom": 109.05, "density_g_per_cm3": 2.02, "formation_energy_eV_per_atom": 0.0, "band_gap_eV": 0.0, "magnetic_order": "none"}, "structure": {"cell": {"a": 7.584}, "sites": [["Cs", "4a", 0, 0, 0]], "relaxed_in": "PBEsol", "starting_structure": "a calculated one from the Materials Project", "before_relaxation": {"space_group": "Fm-3m", "cell": {"a": 7.897}, "sites": [["Cs", "4a", 0, 0, 0]]}}, "notes_on_the_results": {"notes": ["Relaxed Cs: space group Fm-3m, 1 atom in the primitive cell, 109.05 Å³ per atom, 2.02 g/cm³", "Neighbours: Cs has 12 Cs at 5.36 Å [cuboctahedron].", "Formation energy: 0.000 eV per atom, from bcc Cs (space group Im-3m).", "Magnetism: no moments survive from a start with parallel spins.", "Band gap (PBEsol): none, so it is a metal. The density of states at the Fermi level, averaged over about 0.1 eV, is 1.30 per eV per atom."]}, "run_times": {"this_calculation": ["PBEsol single point (1 atom, 5×5×5 k-mesh, spin-polarised): 1 s on 4 vCPUs (AMD EPYC).", "PBEsol relaxation, 2 runs (1 atom): 4 s (9×9×9 k-mesh, 5 steps) and 4 s (2,000 k-points, 4 steps) on 4 vCPUs (AMD EPYC).", "PBEsol single point with band energies (1 atom, 432 k-points, bands at 72 k-points): 1 s on 4 vCPUs (AMD EPYC).", "Together these used 40 vCPU-seconds."]}}